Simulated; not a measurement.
{"material": "amorphous SiO₂/largely crystalline HfO₂ with an oxide layer of P", "family": "dipole layers between amorphous silica and largely crystalline hafnia", "design": {"dopant": "P", "codopant": null, "share": 50}, "added_cations_1e14_per_cm2": {"P": 7.26}, "method": "Learned potentials made this structure. NEP89 quenched the two films, and PET-MAD relaxed them, and then, with every mass set to 25 u, melted the middle of the stack at 5000 K, held it at 3200 K for 4.5 ps, cooled it to 1400 K in 9 ps and then to 100 K, and relaxed it. r²SCAN at 500 eV (PAW, Γ point, dipole correction) then relaxed it for up to 12 steps, towards 0.12 eV/Å. Atoms tagged 0 stayed where the potentials put them, and those tagged 2 moved as one body. The undoped stacks' and crystalline oxides' values were calculated beforehand in the DFT code, with the same PAW files. A threshold shift is the vacuum step of a blank, which is the same stack with a layer of HfO₂, less this stack's. In trials with P alone, no chain of bonds joined the silica to the hafnia in 3 of 16 cells. The shift of such a cell is that of two separate faces with the oxide between them, and not of a bonded gate stack.", "check_against_measurements": "This method missed its check: for six elements, differences between mean shifts were 0.32 V off, where 0.25 was allowed and predicting no change gives 0.44. That supports a large change's direction, and not its size. The other quantities are unchecked. No measured shift was compared for P.", "limits": "There is no silicon channel, gate metal or fixed charge, and the layer was put at the interface by hand. The potentials have no explicit long-range electrostatics. PET-MAD's energies favour large dipoles more than r²SCAN's do, so it probably exaggerates differences between layers. The slab's free faces can set its gap. The melt's height is fixed by an assumed volume for each oxide, which the added thickness mostly repeats.", "note": "This is one small glass. Its step scatters from glass to glass by 0.6 to 1.2 V, depending on the layer, so only the mean of many is a prediction. A state's shares are as the DFT code divides it among the atoms, and another division would give other shares.", "zero_of_the_shifts": "The blank only adds HfO₂ to HfO₂, which should shift nothing, yet its vacuum step lies 0.26 ± 0.05 V from that of the stack with no layer, for an unknown cause. So the zero of these shifts is unsure by about that much, and those from the blank were mostly more negative than the measured ones.", "threshold_shift_of_all_cells_V": {"mean": -0.386, "standard_error": 0.126, "cells": 123, "mean_from_the_stack_with_no_layer": -0.117}, "r2SCAN": {"vacuum_step_hafnia_less_silica_eV": -0.829, "slab_gap_eV": 4.28, "highest_filled_state_shares": {"O": 0.94, "Si": 0.0, "Hf": 0.05, "P": 0.01}, "lowest_empty_state_shares": {"O": 0.38, "Si": 0.0, "Hf": 0.62, "P": 0.0}, "threshold_shift_V": -0.225, "largest_force_left_eV_per_angstrom": 0.114, "dopants": {"P": {"effective_coordination_number": 3.89, "oxygen_bond_angstrom": 1.536, "share_of_its_oxygens_on_Si": 0.14, "share_of_its_oxygens_on_Hf": 0.72}}, "Si_O_Si_bridges": 46, "oxygens_on_one_Si": 4, "O_O_bonds": 0}, "structure_from_the_learned_potentials": {"cell_angstrom": [10.5, 10.5, 30.0], "elements": "O Si O O O Si Si Si Si O O Si O O Si O O Si O O O Si O O O O O Si Si Si O O O O O Si O Si O Si O O O Si Si O O O Si Si O O Si O Si O O O O O O Si O O Si O O O O O O Si Hf O O Hf O Hf O Hf O O Hf O Hf O O O O O Hf Hf Hf O O Hf O O O Hf O Hf O Hf O O O O Hf Hf Hf Hf O Hf O O O Hf O O O O O Hf O Hf O O O O Hf O O O O Hf O O O O O Hf O O O O O P O O O O O O P O P O O P O O P P P O O O O P O O", "tags": "0001011010000111101011011110001101000101110000011001111010000110010101112222112111222211111122212211222211112211122221122121221111122111212222111111111111111111111111111111", "positions_angstrom": [[9.705, 2.914, 5.117], [5.353, 4.503, 6.528], [2.316, 9.972, 5.642], [5.31, 3.885, 10.38], [0.91, 6.389, 7.458], [9.14, 6.108, 11.825], [6.094, 9.676, 11.076], [0.956, 6.766, 5.859], [1.113, 7.324, 11.399], [6.154, 0.969, 7.724], [7.594, 1.298, 5.555], [10.492, 2.656, 8.268], [0.578, 3.699, 7.172], [6.865, 8.637, 10.074], [3.757, 3.476, 9.785], [1.282, 7.072, 9.816], [2.55, 9.871, 9.89], [9.18, 1.547, 5.894], [5.615, 0.315, 10.068], [6.654, 5.392, 6.149], [0.469, 3.252, 12.03], [3.006, 9.385, 11.431], [1.204, 1.643, 8.646], [1.938, 10.32, 12.3], [7.438, 5.848, 15.367], [7.156, 10.318, 12.123], [8.705, 4.574, 11.591], [7.882, 5.614, 7.154], [3.874, 9.891, 6.179], [2.011, 6.292, 8.644], [8.504, 6.675, 13.214], [6.352, 6.202, 9.817], [5.508, 2.968, 6.011], [0.279, 6.068, 11.994], [10.183, 0.298, 5.544], [0.75, 9.684, 6.107], [4.953, 0.424, 5.476], [7.52, 7.268, 9.48], [9.308, 1.839, 7.492], [2.017, 3.543, 12.357], [0.126, 0.09, 10.312], [2.963, 3.023, 11.188], [0.666, 5.363, 5.035], [6.073, 1.426, 6.158], [3.725, 6.947, 6.341], [9.153, 5.271, 6.31], [5.13, 4.514, 8.149], [2.662, 4.752, 9.26], [9.564, 3.264, 11.195], [10.303, 4.247, 5.851], [4.221, 5.457, 5.884], [9.929, 3.302, 9.627], [1.229, 0.057, 9.09], [9.753, 0.205, 12.858], [6.243, 4.688, 9.304], [3.804, 10.355, 7.743], [8.564, 2.047, 11.564], [2.442, 7.147, 5.405], [4.506, 8.368, 6.104], [0.769, 9.697, 7.741], [0.193, 8.203, 5.642], [8.287, 0.871, 12.639], [6.272, 0.03, 15.334], [7.91, 7.113, 7.805], [4.909, 0.551, 8.692], [2.589, 7.844, 11.808], [7.689, 4.542, 8.375], [4.043, 2.047, 9.002], [3.37, 6.848, 7.937], [4.614, 9.336, 11.721], [8.778, 6.922, 10.454], [0.359, 10.1, 11.855], [0.923, 6.534, 24.526], [0.915, 2.531, 22.958], [0.923, 5.057, 23.142], [4.421, 1.28, 24.538], [2.526, 8.914, 21.272], [1.851, 10.333, 19.368], [2.673, 5.383, 24.958], [9.35, 1.015, 18.294], [7.246, 7.398, 19.719], [6.004, 6.25, 13.256], [6.171, 3.943, 23.432], [6.173, 0.131, 24.965], [0.92, 1.276, 24.538], [7.919, 10.31, 23.144], [8.709, 9.423, 18.432], [2.811, 3.831, 21.256], [4.244, 6.547, 20.043], [7.044, 8.205, 14.563], [7.991, 2.934, 20.553], [4.382, 2.526, 20.806], [7.922, 6.532, 24.529], [4.418, 7.78, 22.951], [0.921, 10.312, 23.137], [2.951, 5.172, 19.467], [2.67, 2.573, 24.912], [7.916, 2.533, 22.952], [1.414, 5.829, 20.489], [10.437, 8.238, 17.538], [6.174, 7.823, 24.906], [7.92, 1.281, 24.536], [4.422, 10.308, 23.149], [2.671, 3.941, 23.436], [9.784, 3.462, 21.309], [0.374, 6.04, 17.205], [8.196, 0.833, 20.268], [8.081, 5.062, 20.138], [6.171, 9.194, 23.434], [9.67, 9.197, 23.422], [4.704, 3.266, 16.936], [1.078, 2.632, 20.854], [1.379, 8.329, 19.166], [4.422, 6.527, 24.533], [2.665, 7.826, 24.903], [9.664, 2.577, 24.914], [7.917, 7.782, 22.944], [0.692, 7.572, 20.833], [2.626, 3.194, 16.707], [9.672, 5.388, 24.956], [4.42, 5.056, 23.143], [4.285, 3.583, 18.973], [9.672, 7.828, 24.893], [4.382, 8.302, 20.769], [4.418, 2.529, 22.953], [2.67, 9.194, 23.428], [9.642, 6.968, 19.362], [2.408, 1.297, 18.129], [0.514, 10.153, 17.763], [6.095, 9.185, 21.275], [7.932, 9.372, 20.326], [9.672, 0.133, 24.954], [6.172, 5.381, 24.957], [9.659, 8.942, 21.27], [8.397, 2.725, 18.658], [7.366, 9.126, 16.456], [2.667, 0.131, 24.957], [6.132, 3.454, 21.273], [7.921, 5.06, 23.141], [0.924, 7.782, 22.94], [6.168, 2.574, 24.907], [9.669, 3.945, 23.437], [0.28, 1.078, 19.886], [2.687, 1.269, 20.798], [1.745, 7.786, 16.309], [1.514, 3.492, 18.948], [2.166, 3.078, 13.991], [5.132, 0.264, 18.618], [8.207, 0.824, 16.46], [8.078, 5.91, 17.784], [4.155, 4.294, 15.076], [2.708, 5.008, 12.931], [5.447, 1.088, 19.874], [7.814, 1.56, 14.056], [2.82, 4.465, 14.419], [2.879, 5.811, 17.512], [7.113, 1.292, 15.439], [0.094, 8.512, 11.798], [6.294, 7.425, 16.98], [1.643, 2.537, 17.683], [0.248, 2.262, 17.193], [9.138, 8.436, 16.104], [1.733, 6.294, 16.602], [8.231, 6.307, 19.351], [6.845, 6.028, 16.805], [5.866, 4.94, 17.155], [3.979, 9.768, 19.09], [4.826, 1.231, 17.489], [6.297, 9.857, 18.273], [7.125, 6.8, 14.01], [6.358, 2.545, 15.83], [1.878, 5.442, 15.215]]}, "structure_after_r2SCAN": {"cell_angstrom": [10.5, 10.5, 30.0], "elements": "O Si O O O Si Si Si Si O O Si O O Si O O Si O O O Si O O O O O Si Si Si O O O O O Si O Si O Si O O O Si Si O O O Si Si O O Si O Si O O O O O O Si O O Si O O O O O O Si Hf O O Hf O Hf O Hf O O Hf O Hf O O O O O Hf Hf Hf O O Hf O O O Hf O Hf O Hf O O O O Hf Hf Hf Hf O Hf O O O Hf O O O O O Hf O Hf O O O O Hf O O O O Hf O O O O O Hf O O O O O P O O O O O O P O P O O P O O P P P O O O O P O O", "tags": "0001011010000111101011011110001101000101110000011001111010000110010101112222112111222211111122212211222211112211122221122121221111122111212222111111111111111111111111111111", "positions_angstrom": [[9.705, 2.914, 5.117], [5.353, 4.503, 6.528], [2.316, 9.972, 5.642], [5.301, 3.854, 10.36], [0.91, 6.389, 7.458], [9.114, 6.046, 11.758], [6.071, 9.625, 11.027], [0.956, 6.766, 5.859], [1.092, 7.281, 11.408], [6.154, 0.969, 7.724], [7.594, 1.298, 5.555], [10.492, 2.656, 8.268], [0.578, 3.699, 7.172], [6.834, 8.633, 9.979], [3.772, 3.46, 9.691], [1.275, 7.038, 9.824], [2.55, 9.838, 9.877], [9.18, 1.547, 5.894], [5.561, 0.312, 10.088], [6.654, 5.392, 6.149], [0.424, 3.133, 11.919], [2.999, 9.332, 11.419], [1.204, 1.643, 8.646], [1.942, 10.282, 12.281], [7.194, 5.64, 15.051], [7.19, 10.232, 12.024], [8.667, 4.511, 11.539], [7.882, 5.614, 7.154], [3.874, 9.891, 6.179], [2.011, 6.292, 8.644], [8.423, 6.612, 13.108], [6.335, 6.199, 9.795], [5.508, 2.968, 6.011], [0.241, 6.022, 11.97], [10.183, 0.298, 5.544], [0.75, 9.684, 6.107], [4.953, 0.424, 5.476], [7.508, 7.255, 9.45], [9.308, 1.839, 7.492], [1.987, 3.399, 12.154], [0.131, 0.057, 10.295], [2.913, 2.863, 10.991], [0.666, 5.363, 5.035], [6.073, 1.426, 6.158], [3.725, 6.947, 6.341], [9.153, 5.271, 6.31], [5.13, 4.514, 8.149], [2.668, 4.741, 9.222], [9.523, 3.221, 11.101], [10.303, 4.247, 5.851], [4.221, 5.457, 5.884], [9.92, 3.387, 9.558], [1.236, 0.049, 9.085], [9.75, 0.206, 12.798], [6.242, 4.68, 9.308], [3.804, 10.355, 7.743], [8.545, 1.961, 11.345], [2.442, 7.147, 5.405], [4.506, 8.368, 6.104], [0.769, 9.697, 7.741], [0.193, 8.203, 5.642], [8.29, 0.829, 12.466], [6.19, -0.068, 14.915], [7.91, 7.113, 7.805], [4.909, 0.551, 8.692], [2.567, 7.8, 11.818], [7.689, 4.542, 8.375], [4.077, 2.054, 8.892], [3.37, 6.848, 7.937], [4.61, 9.257, 11.685], [8.767, 6.888, 10.406], [0.367, 10.063, 11.835], [0.837, 6.283, 24.114], [0.829, 2.281, 22.546], [0.837, 4.806, 22.73], [4.335, 1.029, 24.126], [2.441, 8.664, 20.854], [1.772, 10.13, 18.922], [2.587, 5.132, 24.546], [9.265, 0.801, 17.918], [7.151, 7.182, 19.332], [5.97, 6.011, 12.815], [6.085, 3.692, 23.02], [6.087, -0.119, 24.552], [0.834, 1.026, 24.126], [7.833, 10.06, 22.732], [8.626, 9.207, 18.052], [2.716, 3.604, 20.853], [4.147, 6.304, 19.688], [6.717, 7.998, 14.256], [7.901, 2.715, 20.15], [4.293, 2.288, 20.421], [7.836, 6.282, 24.117], [4.332, 7.53, 22.538], [0.835, 10.061, 22.724], [2.844, 4.952, 19.108], [2.584, 2.323, 24.5], [7.83, 2.282, 22.54], [1.3, 5.613, 20.08], [10.283, 8.064, 17.134], [6.088, 7.572, 24.494], [7.834, 1.031, 24.124], [4.336, 10.057, 22.737], [2.585, 3.691, 23.024], [9.694, 3.222, 20.901], [0.248, 5.893, 16.798], [8.113, 0.611, 19.863], [7.991, 4.845, 19.75], [6.085, 8.944, 23.022], [9.584, 8.947, 23.01], [4.608, 3.076, 16.623], [0.981, 2.4, 20.446], [1.246, 8.147, 18.749], [4.336, 6.277, 24.121], [2.579, 7.575, 24.491], [9.578, 2.327, 24.502], [7.831, 7.532, 22.531], [0.616, 7.37, 20.426], [2.535, 3.04, 16.335], [9.586, 5.137, 24.544], [4.334, 4.806, 22.731], [4.174, 3.349, 18.607], [9.586, 7.578, 24.481], [4.3, 8.061, 20.379], [4.332, 2.278, 22.541], [2.584, 8.943, 23.016], [9.55, 6.745, 18.982], [2.304, 1.096, 17.691], [0.41, 9.958, 17.314], [6.0, 8.97, 20.872], [7.841, 9.154, 19.95], [9.586, -0.117, 24.542], [6.086, 5.131, 24.545], [9.578, 8.725, 20.864], [8.319, 2.516, 18.26], [7.205, 8.947, 16.057], [2.581, -0.12, 24.545], [6.04, 3.22, 20.866], [7.835, 4.81, 22.729], [0.838, 7.532, 22.528], [6.082, 2.323, 24.495], [9.583, 3.694, 23.025], [0.198, 0.846, 19.48], [2.597, 1.043, 20.37], [1.655, 7.64, 15.934], [1.404, 3.274, 18.552], [2.206, 2.926, 13.754], [5.033, 0.048, 18.223], [8.103, 0.621, 16.125], [7.98, 5.729, 17.4], [4.149, 4.225, 14.797], [2.682, 4.87, 12.664], [5.352, 0.861, 19.483], [7.768, 1.582, 13.817], [2.808, 4.341, 14.154], [2.745, 5.673, 17.191], [7.034, 1.176, 15.138], [0.084, 8.481, 11.792], [6.151, 7.253, 16.69], [1.538, 2.342, 17.272], [0.151, 2.068, 16.77], [8.965, 8.251, 15.69], [1.627, 6.162, 16.257], [8.143, 6.096, 18.972], [6.684, 5.855, 16.514], [5.733, 4.769, 16.93], [3.888, 9.542, 18.667], [4.712, 1.019, 17.103], [6.213, 9.664, 17.877], [6.953, 6.602, 13.715], [6.3, 2.414, 15.591], [1.816, 5.291, 14.898]]}, "run_times": ["melt and quench of 2 cells with the learned potential PET-MAD, 64 runs (172 atoms): 2,562 to 6,478 s each on 4 vCPUs (AMD EPYC, Intel Xeon).", "r²SCAN relaxation, 127 runs (172 atoms): 106 to 929 s each on 16 vCPUs (AMD EPYC, Intel Xeon).", "HSE06 single point, 4 runs (172 atoms): 365 to 768 s each on 16 vCPUs (AMD EPYC, Intel Xeon)."]}